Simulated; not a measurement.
{"formula": "Y6BiAs2S3", "space_group": "C2/m", "property": "orbital make-up of the electronic states", "method": {"name": "r²SCAN, with Löwdin's projections of the states", "program": "our DFT code", "known_error": "In our tests on 61 crystals, our DFT code and VASP agreed within 0.05 eV on a centre and 1 point on a share nine times in ten, but another choice of orbitals often changes a share by 10 to 60% of itself, and typically moves a centre by 0.1 eV, or by 0.3 for an early metal's d and 0.7 for a metal's p."}, "notes": ["Our DFT code projects the states on free atoms' orbitals, made orthogonal by Löwdin's method, and our own script averages over energy, so counts and shares are approximate.", "A shell's centre is the mean energy of the middle 80% of its filled states, over all its element's atoms, and its marks are the means around their 10% and 90% points. Its count includes its share of the bonds, so a formally empty shell has one too.", "Energies are from the Fermi level, and states are counted down to −17 eV. A shell may have gaps between its marks, so its centre is a mean and needn't be a level. Weight in a distant band can pull a mark far out, and the centre too.", "Densities of states are of both spins, and are converged to about 5%, except beside narrow peaks and in dips. Those at the Fermi level are averaged over about 0.1 eV, so beside a steep edge they take in its tail.", "The rest of the states lies in shells that aren't named, such as most elements' outer s, or in no orbital, as between the atoms. Most metals' empty p shells aren't projected on, so their neighbours' counts and shares take in part of that weight.", "The d shell of Y is wide enough to take in part of the neighbours' states, so its weight in the filled states and at the Fermi level can be too high.", "These states are calculated without spin–orbit coupling, which would split Bi 6p."], "structure": {"cell": {"a": 17.74, "b": 4.081, "c": 8.166, "beta": 102.81}, "sites": [["Y", "4i", 0.1674, 0, 0.5825], ["Y", "4i", 0.1746, 0, 0.0912], ["Y", "4i", 0.499, 0, 0.7268], ["Bi", "2a", 0, 0, 0], ["As", "4i", 0.3326, 0, 0.6656], ["S", "2c", 0, 0, 0.5], ["S", "4i", 0.3348, 0, 0.1676]], "relaxed_in": "r²SCAN", "starting_structure": "a calculated one from the Alexandria database"}, "values": {"filled_shells": {"Y 4d": {"electrons_per_atom": 2.1, "centre_eV": null, "lower_mark_eV": null, "upper_mark_eV": -0.5}, "Bi 6s": {"electrons_per_atom": 1.5, "centre_eV": -11.45, "lower_mark_eV": -11.8, "upper_mark_eV": -10.7}, "Bi 6p": {"electrons_per_atom": 3.8, "centre_eV": -2.74, "lower_mark_eV": -4.5, "upper_mark_eV": -1.6}, "As 4s": {"electrons_per_atom": 1.5, "centre_eV": -11.38, "lower_mark_eV": -11.7, "upper_mark_eV": -11.0}, "As 4p": {"electrons_per_atom": 4.0, "centre_eV": -3.29, "lower_mark_eV": -4.4, "upper_mark_eV": -2.3}, "S 3p": {"electrons_per_atom": 4.7, "centre_eV": -5.3, "lower_mark_eV": -6.1, "upper_mark_eV": -4.0}}, "states_at_the_fermi_level_per_eV_per_atom": 0.34, "mean_states_per_eV_per_atom_in_ranges_from_the_fermi_level": {"−1.5 to 0 eV": 0.19, "−0.3 to 0 eV": 0.3, "0 to 0.3 eV": 0.33, "0 to 1.5 eV": 0.52}, "shares_at_the_fermi_level_percent": {"Y 4d": 81, "S 3p": 4, "Bi 6p": 4, "As 4p": 4, "the rest": 7}, "states_at_the_fermi_level_per_eV_per_atom_of_its_element": {"Y 4d": 0.55, "Bi 6s": 0.004, "Bi 6p": 0.15, "As 4s": 0.003, "As 4p": 0.076, "S 3p": 0.061}}, "ground_state": {"method": "r²SCAN", "program": "our DFT code", "energy_above_hull_meV_per_atom": 50, "magnetic_order": "none"}, "notes_on_the_results": {"notes": ["Part of Y 4d lies far down, among the s bands, which pull its lower mark down to −10.1 eV, and can pull its centre too, which comes out at −3.69 eV, so neither is given as a value.", "Within 1.5 eV of the Fermi level the density of states, per eV and atom and averaged over about 0.1 eV, is highest (0.73) at +1.40 eV. Within 1.5 eV of the Fermi level it is lowest (0.085) at −1.20 eV."]}, "run_times": {"this_property": ["Our DFT code, r²SCAN single point with density of states (12 atoms, 405 k-points, 2,601-point k-mesh for the density of states): 76 s on 16 vCPUs (AMD EPYC)."]}}